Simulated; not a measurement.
{"formula": "Sc3MnAl3Ge2", "space_group": "P-62m", "property": "magnetic moments under pressure", "method": {"name": "r²SCAN, from cells of slightly less and more volume with the shape and atoms relaxed, at 0 K", "program": "dft", "known_error": "In our tests of r²SCAN on three strongly magnetic metals, the net moment's fall with pressure was within 12% of the measured one in two of them, but three times too small in YFe₂, and in 29 crystals whose d ln m/d ln V was 1 or more, another meta-GGA found no magnetic order in half, and typically differed by a factor of two in the rest."}, "notes": ["The remaining notes are on the crystal's structure and ground state.", "r²SCAN can give a metal moments that are too large, or that the real one lacks, and can choose the wrong order."], "structure": {"cell": {"a": 6.706, "c": 4.023}, "sites": [["Sc", "3f", 0.4153, 0, 0], ["Mn", "1a", 0, 0, 0], ["Al", "3g", 0.7616, 0, 0.5], ["Ge", "2d", "1/3", "2/3", 0.5]], "relaxed_in": "r²SCAN", "starting_structure": "a calculated one from the Alexandria database"}, "values": {"log_moment_slope_with_log_volume": 1.12, "hydrostatic_bulk_modulus_GPa": 97.8}, "ground_state": {"method": "r²SCAN", "program": "dft", "energy_above_hull_meV_per_atom": 0, "magnetic_order": "antiferromagnetic"}, "notes_on_the_results": {"notes": ["With 2% less and more volume (steps of 0.02 in ln V), and the shape and atoms relaxed, in the same magnetic order, the pressure changes by +2.04 and −1.87 GPa, which is a bulk modulus of 97.8 GPa. Each 1% of volume changes a by 0.35% and c by 0.30%.", "The integral of the spin density's size, which is 0.45 μB per atom, changes by −2.27% when squeezed and by +2.22% when stretched, so d ln m/d ln V is 1.12."]}, "run_times": {"this_property": ["r²SCAN relaxation in a fixed cell, 7 runs (18 atoms, 384 k-points, spin-polarised): from 34 s (1 step) to 50 s (3 steps) on 16 vCPUs (AMD EPYC), summing to 4.6 min."]}}